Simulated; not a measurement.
{"property": "formation energy and charge levels of a defect in a 2D semiconductor or insulator", "host": "monolayer PtS₂ (1T)", "formula": "PtS2", "defect": "an adatom of Mo", "symbol": "Mo_ad", "series": ["Adatoms on monolayer PtS₂, with what is put in changing", "Monolayers with Mo as an adatom, with the host changing"], "method": "Plane-wave PAW DFT in our DFT code, on a free-standing monolayer that repeats only in its plane, with no symmetry and no vibrations. r²SCAN+rVV10 made 143 rough relaxations in a cell of 36 sites at one k-point, from different sites, remade bonds, random moves and net spins, and from the lowest neutral shapes among 120 relaxations in the learned potential PET-MAD and in another. r²SCAN+rVV10 relaxed the lowest few at each charge in the main cell of 75 sites at Γ, and HSE06, which has no dispersion here, relaxed the lowest few of those, and each charge's shape at the next. r²SCAN+rVV10 also tried HSE06's lowest. rev-vdW-DF2 relaxed only r²SCAN+rVV10's lowest, or failing that HSE06's. Each of these three functionals has its own lattice, which is held. Forces were brought under 0.025 eV/Å. The charges from −2 to +2 were tried. The screened hybrid is a single point on HSE06's structure. It is r²SCAN with a share of exact exchange that follows the sheet's calculated screening, from 7% at short range to 100% at long range. Spin–orbit coupling is only in the values that name it, which are single points with any moment along the normal. Each listed charge's lowest state in the main cell was tested by our DFT code's search for lower electronic states. A charged cell is corrected to a lone defect by our own form of the dielectric-slab correction (after Komsa and others, Phys. Rev. X 4, 031044), with r²SCAN+rVV10's static polarisabilities and the far atoms' potentials.", "lab_check_and_known_error": "This kind missed its lab check for levels, sites and ionisation energies, and passed it for the type of doping. The levels were measured by tunnelling in Mo and W dichalcogenides on substrates, while these sheets are free, and are themselves uncertain by 0.1 to 0.35 eV. With spin–orbit shifts added, HSE06's one-electron levels missed 21 measured depths by 0.30 eV on average (14% of the gap, against a mark of 10%), mostly by being shallower, and ordered 87% of clearly different pairs rightly. Its charge transition levels missed 12 by 0.29 eV (15%), the screened hybrid's by 0.27 (14%), and both ordered only 55% rightly. HSE06 had the measured type of doping in 24 of 26 cases, and the site, shape or spin in 10 of 14, some of them measured on thicker crystals, and two hosts' ionisation energies missed by 3% on average. Before doubtful measurements were set aside those were 25 of 29, 10 of 15 and, for three hosts, 6%. No formation energy was checked against a measurement. In r²SCAN+rVV10, and mostly in Mo and W dichalcogenides, a cell about twice as large moved formation energies and levels by 0.02 eV on average (under 1% of the mean energy or gap), though a shallow carrier's can move by 0.2. In that functional VASP repeated 49 formation energies to 0.02 eV on average (0.7% of their mean size), and 99 levels to under 0.01 eV (0.3% of the gap). In 59 cases from across this kind, a search with three times the starts found an HSE06 state that was over 0.1 eV lower (4% of a typical gap) at 10 of 195 charges, by up to 0.85 eV, though at none in a Mo or W dichalcogenide.", "definitions": "A defect counts as named while its guests stay near their sites and no other atom leaves its own by most of a bond. Other defects of the same atoms, such as swaps, weren't searched in full. Charge transition levels are thermodynamic, between the lowest shapes and spins found at each charge, and include the weakly screened energy of charging a sheet in vacuum. Of the band gaps, only the screened hybrid's and G₀W₀'s have that energy too, so a level just beyond another method's edge (a negative depth) can be inside a free sheet's gap. The screened hybrid's depths can be a few tenths of an eV too large, as its gap is mostly wider than G₀W₀'s and lacks spin–orbit coupling. A substrate or a dielectric would narrow the gap, and make donors and acceptors shallower. A carrier spreads over the cell if its mean weight on the outer half of the atoms is over 60% of that on all. A charge that is only such a carrier isn't counted, and a method that doesn't hold a charge has no value for its levels. A defect that is positive at mid-gap acts as a donor, and one that is negative as an acceptor, while a neutral one may still be a deep trap. There two charges are given where a level lies within 0.1 eV, and a neutral defect's spread carrier counts as given up. The screening length is 2π times the in-plane polarisability. One-electron levels are Kohn–Sham eigenvalues above that method's valence band, aligned by the far atoms with no charge correction. They're among the ten bands on either side of the last filled one, less those that spread over the cell. Without spin or spin–orbit coupling each holds two electrons. HSE06's solid reservoirs have r²SCAN+rVV10's cells, which are scaled to its own minimum unless they hold layers, chains or molecules. In a limit that is rich in one of the host's elements, the monolayer sets the other's, and no further compound is considered. A method in which the monolayer is unstable against its elements has no such limits. Heights count from the bent sheet, and nearest atoms are in Å from the defect's middle, with z along the normal. Moments are Hirshfeld's. A small v is a vacancy.", "notes": ["HSE06 suits metals poorly, so its formation energies that rest on metallic Pt are less sure, though the levels don't rest on that. In HSE06, r²SCAN+rVV10 and rev-vdW-DF2 that metal has a cohesion of about 4.9, 6.1 and 5.9 eV an atom.", "In HSE06 and r²SCAN+rVV10 neutral Mo_ad is metastable, since the same atoms are lower as another defect, which is described at the end. No barrier between them was calculated, and no other neutral value is of that form.", "Mo_ad(+2) is counted, in r²SCAN+rVV10 and the runs that start from it, with a net spin of 2 μB and another shape. There: One Mo lies 1.06 Å beyond the sheet's outer plane of atoms, in line with a site of Pt along the normal, with 3 S at 2.27 and 2.35 (×2) Å and 1 Pt at 2.59 Å. Of the host's atoms, these have drawn apart: Pt–S from 2.39 to 3.32 Å. The sheet bends by 0.2 Å across the cell.", "Mo_ad(+2) has another spin within 0.05 eV in HSE06, so its spin is undecided.", "Mo_ad(+1) is counted, in r²SCAN+rVV10 and the runs that start from it, with a net spin of 3 μB and another shape. Of the host's atoms, these have drawn apart: Pt–S from 2.39 to 3.25 Å. The sheet bends by 0.1 Å across the cell.", "Mo_ad(-1) has another spin within 0.05 eV in HSE06, so its spin is undecided.", "At the charge -1 the atoms ended as another defect than HSE06's, or didn't settle, in rev-vdW-DF2, so those values are left out.", "At the charge -2, HSE06 didn't hold a further electron at the defect."], "host_values": {"lattice_constants_Å": {"HSE06": [3.525], "r²SCAN+rVV10": [3.524], "rev-vdW-DF2": [3.551]}, "bonds_in_HSE06_Å": {"Pt–S": [2.38]}, "band_gap_eV": {"HSE06": 2.69, "screened hybrid": 3.16, "r²SCAN+rVV10": 2.06, "rev-vdW-DF2": 1.76, "r²SCAN+rVV10 with spin–orbit coupling": 2.02, "G₀W₀ from r²SCAN, on HSE06's structure": 3.03}, "valence_band_from_the_vacuum_eV": {"HSE06": -7.02, "screened hybrid": -7.26, "r²SCAN+rVV10": -6.68, "rev-vdW-DF2": -6.56, "r²SCAN+rVV10 with spin–orbit coupling": -6.6}, "static_screening_length_in_r²SCAN+rVV10_Å": 37.1, "carriers_trapped_by_the_perfect_sheet": {"about": "In the same cells and methods, the sheet with no defect was searched for a pair of holes or of electrons that traps itself, from joined atoms and broken bonds, and in HSE06 for a single carrier, from a few distortions. A positive depth means that they are lower trapped than in the band, and a negative one that the state is metastable. No barrier to trapping was calculated, and none of this was checked against a measurement.", "states": [{"carriers": "an electron", "structure_in_HSE06": "No bond is made or broken. The largest moment is 0.37 μB, on Pt.", "transition": "(0/-1)", "below_the_conduction_band_eV": {"HSE06": -0.29, "screened hybrid": 0.0}}, {"carriers": "a hole", "structure_in_HSE06": "No bond is made or broken. The largest moment is 0.27 μB, on S.", "transition": "(+1/0)", "above_the_valence_band_eV": {"HSE06": -0.38}}]}, "formation_energy_eV_per_formula_unit": {"HSE06": -1.43, "r²SCAN+rVV10": -1.1, "rev-vdW-DF2": -0.99}}, "states": [{"charge": 2, "method": "HSE06", "net_spin_μB": 4, "structure": "One Mo lies 1.57 Å beyond the sheet's outer plane of atoms, in line with a site of Pt along the normal, with 3 S at 2.43 (×2) and 2.70 Å and 1 Pt at 2.91 Å.", "largest_moments_μB": ["Mo 3.51", "Pt 0.08", "S 0.06", "S 0.06", "S 0.06"], "Bader_charges_e": ["Mo +1.19"], "charge_correction_eV": 3.7, "nearest_atoms": ["Mo 0.00 0.00 2.84", "S 1.70 -0.82 1.32", "S -1.71 -0.83 1.32", "S 0.00 2.20 1.28", "Pt 0.00 0.21 -0.06"], "next_states_found": [{"higher_by_eV": {"HSE06": 0.03}, "net_spin_μB": 2, "structure": "One Mo lies 1.12 Å beyond the sheet's outer plane of atoms, in line with a site of Pt along the normal, with 3 S at 2.28 and 2.38 (×2) Å and 1 Pt at 2.63 Å. Of the host's atoms, these have drawn apart: Pt–S from 2.38 to 3.24 Å. The sheet bends by 0.2 Å across the cell."}, {"higher_by_eV": {"HSE06": 0.14}, "net_spin_μB": 4, "structure": "One Mo lies 0.27 Å beyond the sheet's outer plane of atoms, in line with a site of S on the sheet's far side along the normal, with 4 S at 2.30, 2.32, 2.35 and 2.37 Å and 3 Pt at 2.63, 2.69 and 2.74 Å. Of the host's atoms, these have drawn apart: Pt–S from 2.38 to 3.20 Å and Pt–S from 2.38 to 3.29 Å. The sheet bends by 0.3 Å across the cell."}]}, {"charge": 1, "method": "HSE06", "net_spin_μB": 5, "largest_moments_μB": ["Mo 4.17", "Pt 0.10", "S 0.07", "S 0.07", "S 0.07"], "Bader_charges_e": ["Mo +0.91"], "charge_correction_eV": 0.99, "nearest_atoms": ["Mo 0.00 0.00 2.87", "S -1.74 -1.01 1.25", "S 0.01 2.01 1.25", "S 1.75 -1.01 1.25", "Pt 0.01 0.00 -0.07"], "next_states_found": [{"higher_by_eV": {"HSE06": 0.08}, "net_spin_μB": 3, "structure": "One Mo lies 1.20 Å beyond the sheet's outer plane of atoms, with 3 S at 2.29 and 2.54 (×2) Å and 1 Pt at 2.65 Å. Of the host's atoms, these have drawn apart: Pt–S from 2.38 to 3.19 Å."}, {"higher_by_eV": {"HSE06": 0.17}, "net_spin_μB": 3, "structure": "One Mo lies 0.25 Å beyond the sheet's outer plane of atoms, in line with a site of S on the sheet's far side along the normal, with 4 S at 2.30, 2.35 and 2.38 (×2) Å and 3 Pt at 2.62 (×2) and 2.79 Å. Of the host's atoms, these have drawn apart: Pt–S from 2.38 to 3.12 Å and Pt–S from 2.38 to 3.44 Å. The sheet bends by 0.3 Å across the cell."}]}, {"charge": 0, "method": "HSE06", "net_spin_μB": 2, "structure": "One S lies 1.07 Å outwards and 0.82 Å sideways from a site of S, with 1 Mo at 2.16 Å and 1 Pt at 2.43 Å. From it, that site's other neighbours are 2 Pt at 3.57 Å. One Mo lies 0.44 Å outwards and 1.23 Å sideways from a site of S, with 4 S at 2.16, 2.61 (×2) and 3.00 Å and 3 Pt at 2.53 (×2) and 3.33 Å. The sheet bends by 0.1 Å across the cell.", "largest_moments_μB": ["Mo 1.87", "S 0.11", "Pt 0.08", "S -0.08", "S -0.06", "S -0.06"], "Bader_charges_e": ["S -0.50", "Mo +1.26"], "nearest_atoms": ["S 0.00 -0.96 2.43", "Mo 0.00 1.09 1.76", "Pt 0.00 -2.24 0.37", "Pt -1.84 0.95 0.04", "Pt 1.84 0.95 0.04", "S 1.76 2.97 1.34", "S -1.77 2.97 1.33", "S -1.67 -1.15 -0.93", "S 1.67 -1.15 -0.93", "S 0.00 1.87 -1.14", "S -1.85 -3.30 1.40", "S 1.85 -3.30 1.40", "Pt 0.00 3.95 0.05", "S -3.57 -0.08 1.29", "S 3.57 -0.08 1.29"], "next_states_found": [{"higher_by_eV": {"HSE06": 1.29}, "net_spin_μB": 6, "structure": "One Mo lies 1.63 Å beyond the sheet's outer plane of atoms, in line with a site of Pt along the normal, with 3 S at 2.57 Å and 1 Pt at 2.93 Å."}]}, {"charge": -1, "method": "HSE06", "net_spin_μB": 3, "structure": "One S lies 1.12 Å outwards and 0.87 Å sideways from a site of S, with 1 Mo at 2.17 Å and 1 Pt at 2.45 Å. From it, that site's other neighbours are 2 Pt at 3.59 and 3.63 Å. One Mo lies 0.49 Å outwards and 1.20 Å sideways from a site of S, with 4 S at 2.17, 2.43, 2.64 and 3.02 Å and 3 Pt at 2.52, 2.57 and 3.34 Å. Of the host's atoms, these have drawn apart: Pt–S from 2.38 to 2.86 Å. The sheet bends by 0.2 Å across the cell.", "largest_moments_μB": ["Mo 1.84", "Pt 0.41", "S 0.32", "S 0.11", "Pt 0.10", "S 0.06"], "Bader_charges_e": ["S -0.57", "Mo +1.27"], "charge_correction_eV": 0.77, "nearest_atoms": ["S -0.03 -0.98 2.54", "Mo 0.06 1.09 1.88", "Pt -0.03 -2.22 0.43", "Pt -1.85 0.98 0.15", "S -1.57 2.86 1.59", "Pt 1.84 0.96 0.10", "S 1.83 2.99 1.38", "S -1.70 -1.11 -0.85", "S 1.64 -1.13 -0.87", "S -0.01 1.89 -1.03", "S -1.88 -3.28 1.45", "S 1.84 -3.29 1.44", "Pt 0.01 3.95 0.15", "S -3.62 -0.05 1.34", "S 3.58 -0.07 1.32"], "next_states_found": [{"higher_by_eV": {"HSE06": 0.01}, "net_spin_μB": 1, "structure": "One S lies 1.12 Å outwards and 0.87 Å sideways from a site of S, with 1 Mo at 2.17 Å and 1 Pt at 2.45 Å. From it, that site's other neighbours are 2 Pt at 3.59 and 3.64 Å. One Mo lies 0.48 Å outwards and 1.20 Å sideways from a site of S, with 4 S at 2.17, 2.42, 2.64 and 3.00 Å and 3 Pt at 2.52, 2.57 and 3.33 Å. Of the host's atoms, these have drawn apart: Pt–S from 2.38 to 2.89 Å. The sheet bends by 0.2 Å across the cell. Its moments are opposed (a broken-symmetry state), so this isn't a true gap between multiplets."}, {"higher_by_eV": {"HSE06": 0.52}, "net_spin_μB": 3, "structure": "One Mo lies 0.24 Å beyond the sheet's outer plane of atoms, in line with a site of S on the sheet's far side along the normal, with 4 S at 2.33, 2.37 and 2.42 (×2) Å and 3 Pt at 2.58, 2.65 and 2.77 Å. Of the host's atoms, these have drawn apart: Pt–S from 2.38 to 3.35 Å and Pt–S from 2.38 to 3.36 Å. The sheet bends by 0.2 Å across the cell."}]}], "lowest_neutral_shapes_of_the_search": [{"method": "r²SCAN+rVV10, roughly, in the small cell", "above_the_lowest_eV": 0.0, "net_spin_μB": 2, "structure": "One S lies 1.11 Å outwards and 0.79 Å sideways from a site of S, with 1 Mo at 2.15 Å and 1 Pt at 2.50 Å. From it, that site's other neighbours are 2 Pt at 3.60 Å. One Mo lies 0.37 Å outwards and 1.23 Å sideways from a site of S, with 4 S at 2.15, 2.58 (×2) and 3.00 Å and 3 Pt at 2.51 (×2) and 3.29 Å."}, {"method": "r²SCAN+rVV10, roughly, in the small cell", "above_the_lowest_eV": 0.8, "net_spin_μB": 4, "structure": "One Mo lies 1.09 Å beyond the sheet's outer plane of atoms, with 3 S at 2.28 and 2.54 (×2) Å and 1 Pt at 2.58 Å. Of the host's atoms, these have drawn apart: Pt–S from 2.39 to 3.36 Å."}, {"method": "r²SCAN+rVV10, roughly, in the small cell", "above_the_lowest_eV": 0.84, "net_spin_μB": 2, "structure": "One Mo lies 0.21 Å beyond the sheet's outer plane of atoms, in line with a site of S on the sheet's far side along the normal, with 4 S at 2.31, 2.37 (×2) and 2.38 Å and 3 Pt at 2.59, 2.65 and 2.78 Å. Of the host's atoms, these have drawn apart: Pt–S from 2.39 to 3.29 Å and Pt–S from 2.39 to 3.40 Å. The sheet bends by 0.2 Å across the cell."}, {"method": "r²SCAN+rVV10, roughly, in the small cell", "above_the_lowest_eV": 1.31, "net_spin_μB": 6, "structure": "One Mo lies 1.48 Å beyond the sheet's outer plane of atoms, in line with a site of S on the sheet's far side along the normal, with 3 S at 2.46 Å and 3 Pt at 3.37 (×2) and 3.39 Å."}], "the_same_neutral_atoms_as_another_defect": {"lower_by_eV": {"HSE06": 1.17, "r²SCAN+rVV10": 1.11}, "method": "HSE06", "net_spin_μB": 2, "structure": "One Pt lies 1.88 Å along the normal and 0.78 Å sideways from a site of Pt, with 2 S at 2.26 Å and 1 Mo at 2.42 Å. From it, that site's other neighbours are 4 S at 2.99, 3.45 and 4.16 (×2) Å. One Mo lies 0.37 Å along the normal and 0.08 Å sideways from a site of Pt, with 4 S at 2.32 (×2), 2.39 and 2.52 Å and 1 Pt at 2.42 Å."}, "run_times": ["r²SCAN+rVV10 single point in our DFT code (36 atoms): 13 s on 4 vCPUs (AMD EPYC).", "r²SCAN+rVV10 rough relaxations of the search, up to eight in turn, in our DFT code, 27 runs (37 atoms): 36 to 1,462 s each on 4 vCPUs (AMD EPYC, Intel Xeon).", "relaxations with a learned potential, and not DFT (37 atoms): 21 s on one shared H100.", "relaxations with the learned potential PET-MAD, and not DFT (37 atoms): 211 s on 16 vCPUs (AMD EPYC).", "r²SCAN+rVV10 single point in our DFT code, 6 runs (75 to 76 atoms): 23 to 47 s each on 16 vCPUs (AMD EPYC).", "r²SCAN+rVV10 relaxation in our DFT code, 21 runs (76 atoms): 48 to 179 s each on 16 vCPUs (AMD EPYC, Intel Xeon).", "HSE06 single point in our DFT code (75 atoms): 12 s on one H200.", "HSE06 relaxation in our DFT code, 10 runs (76 atoms): 99 to 451 s each on 16 vCPUs (AMD EPYC, Intel Xeon).", "HSE06 relaxation in our DFT code, 11 runs (76 atoms): 12 to 29 s each on one H200.", "r²SCAN+rVV10 search for a lower electronic state in our DFT code, 6 runs (76 atoms): 88 to 103 s each on 16 vCPUs (AMD EPYC).", "HSE06 search for a lower electronic state in our DFT code, 2 runs (76 atoms): 20 to 23 s each on one H100.", "HSE06 search for a lower electronic state in our DFT code, 4 runs (76 atoms): 19 to 29 s each on one H200.", "screened hybrid single point in our DFT code (75 atoms): 20 s on one H200.", "screened hybrid single point with a search for a lower electronic state in our DFT code, 4 runs (76 atoms): 56 to 72 s each on one H200.", "rev-vdW-DF2 single point in our DFT code (75 atoms): 12 s on 16 vCPUs (AMD EPYC).", "rev-vdW-DF2 relaxation with a search for a lower electronic state in our DFT code, 4 runs (76 atoms): 77 to 97 s each on 16 vCPUs (AMD EPYC).", "r²SCAN+rVV10 spin–orbit single point in our DFT code (75 atoms): 12 s on one H200.", "r²SCAN+rVV10 spin–orbit single point with a search for a lower electronic state in our DFT code, 4 runs (76 atoms): 21 to 28 s each on one H200.", "HSE06 search for a lower electronic state in our DFT code (76 atoms): 290 s on 32 vCPUs (AMD EPYC)."]}